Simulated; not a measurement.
{"formula": "La2MgBi", "space_group": "P4/mmm", "property": "optical response and colour of a metal", "method": {"name": "r²SCAN+rVV10", "program": "dft", "known_error": "In our tests on 21 metals, its reflectance near 633 nm missed the measured one by 4 percentage points in the median, but by 19 to 28 in copper, TiN and AuAl₂, and in an earlier test by 38 in VN."}, "notes": ["The spectrum is that of independent particles, without local fields or spin–orbit coupling. The free electrons' damping isn't calculated, but taken as 0.1 eV. The transitions between bands are smeared by 0.1 eV, and their lifetimes, which would smooth peaks and dips, are left out.", "A reflectance is a flat surface's at normal incidence, and the colour is that of its mirror reflection in daylight. They and ε are means over polarisations. The film is free-standing and has that mean ε, and the sunlight is AM1.5G. The sphere is far smaller than the wavelength, and a value for a range is a mean over photon energy. The dip is the lowest clear local minimum from 390 to 750 nm, and its place is only rough.", "These are the figures of the magnetic order that is given, and can change much with that order. The plasma energy and colour can be far off if the moments are false. r²SCAN+rVV10 misplaces the f levels of La, so the transitions from or to them are unreliable.", "The lowest plasmon is taken as the first energy at which ε₁ rises through zero with an ε₂ under 2, or under 5 if that zero is sharp. The strongest peak of energy loss can lie far higher. Over 8 eV ε₁ often grazes zero, so the plasmon can be many eV wide, and another zero could have counted. Its energy hasn't been tested against measurement."], "caution": "The crystal's structure or ground state is in some doubt; see the notes after the results.", "structure": {"cell": {"a": 4.239, "c": 7.006}, "sites": [["La", "2g", 0, 0, 0.2548], ["Mg", "1c", 0.5, 0.5, 0], ["Bi", "1d", 0.5, 0.5, 0.5]], "relaxed_in": "r²SCAN+rVV10", "starting_structure": "a calculated one from the Alexandria database"}, "values": {"unscreened_plasma_energy_of_free_electrons_eV": 2.53, "least_unscreened_plasma_energy_over_polarisations_eV": 1.87, "polarisation_of_plasmon_and_onset": "along c", "lowest_plasmon_eV": 11.32, "interband_onset_eV": null, "reflectance_percent": {"450 nm": 50, "550 nm": 57, "633 nm": 52, "650 nm": 51}, "permittivity_at_633_nm": {"ε1": 7.3, "ε2": 23}, "dip_in_reflectance": {"wavelength_nm": 700, "reflectance_percent": 50}, "interband_ε2": {"0.5 eV": 11, "0.75 eV": 14, "1 eV": 24, "1.25 eV": 28, "1.5 eV": 24, "2 eV": 24, "3 eV": 12, "5 eV": 7.5}, "colour_CIELAB": {"L*": 79, "a*": -4, "b*": 6, "C*": 7}, "sunlight_absorbed_by_an_opaque_piece_percent": 48, "daylight_through_a_10_nm_film_percent": 20, "width_of_hyperbolic_range_eV": 0.0, "absorption_of_a_small_sphere_in_water_um2_per_um3": {"400 to 700 nm": 15, "700 to 1350 nm": 4.1}, "mean_interband_ε2_from_800_to_2500_nm": 21}, "ground_state": {"method": "r²SCAN+rVV10", "program": "dft", "energy_above_hull_meV_per_atom": 82, "magnetic_order": "antiferromagnetic", "kind_of_order_is_decided_in_this_method": false}, "notes_on_the_results": {"notes": ["The free electrons' plasma energy is 2.53 eV (1.9 across c and 3.4 along c). The plasmon is given for light polarised along c, where the crystal conducts best. That polarisation's ε₁ first rises through zero at 0.53 eV, but with an ε₂ of 26 that is too damped to count as a plasmon. The lowest zero that is sharp, or has little loss, is the plasmon at 11.32 eV.", "Up to 8 eV, the mean ε₂ of the transitions between bands has local peaks of 28 at 1.2 eV and 26 at 2.1 eV. For light polarised along c, the ε₂ of the transitions between bands is already over 1 at 0.3 eV, the lowest energy that is looked at, so no onset is given. A clear window, in which it stays under 1 just above the plasmon, is looked for only where the plasmon lies under 5 eV.", "At 633 nm, by axis, ε is 11 + 19i across c and 0.79 + 32i along c. Depending on the polarisation, it reflects 47% across c and 61% along c, a contrast of 14 points.", "The absorption of a small sphere of it in water has no strong, clear peak between 0.5 and 5 eV, but rises to 69 μm² per μm³ by 5 eV. The sphere's plasmon needs ε₁ near −3.5 and a small ε₂.", "From 3.27 eV to 4.26 eV, ε₁ is negative for one polarisation and positive for another, and that is the widest of several such stretches. But to count as hyperbolic it has to be larger in size than ε₂ in both, and no such range is 0.05 eV wide. Within that stretch it comes nearest at 4.12 eV, where ε is 1.8 + 10i across c and −3.0 + 14i along c.", "The remaining notes are on the crystal's structure and ground state.", "The magnetic order is undecided, since the lowest states are too close to rank with confidence. DFT often gives a metal weak moments that the real one lacks, so this one's may not be real."]}, "run_times": {"this_property": ["r²SCAN+rVV10 single point with independent-particle optics (8 atoms, 864 k-points, 164 bands, k·p interpolation between the k-points, spin-polarised): 2.8 min on 16 vCPUs (AMD EPYC)."]}}